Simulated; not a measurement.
{"material": "amorphous SiO₂/largely crystalline HfO₂ with an oxide layer of 75% Ti and 25% Sn", "family": "dipole layers between amorphous silica and largely crystalline hafnia", "design": {"dopant": "Sn", "codopant": "Ti", "share": 75}, "added_cations_1e14_per_cm2": {"Sn": 1.81, "Ti": 5.44}, "method": "Learned potentials made this structure. NEP89 quenched the two films, and PET-MAD relaxed them, and then, with every mass set to 25 u, melted the middle of the stack at 5000 K, held it at 3200 K for 4.5 ps, cooled it to 1400 K in 9 ps and then to 100 K, and relaxed it. r²SCAN at 500 eV (PAW, Γ point, dipole correction) then relaxed it for up to 12 steps, towards 0.12 eV/Å. Atoms tagged 0 stayed where the potentials put them, and those tagged 2 moved as one body. The undoped stacks' and crystalline oxides' values were calculated beforehand in the DFT code, with the same PAW files. A threshold shift is the vacuum step of a blank, which is the same stack with a layer of HfO₂, less this stack's.", "check_against_measurements": "This method missed its check: for six elements, differences between mean shifts were 0.32 V off, where 0.25 was allowed and predicting no change gives 0.44. That supports a large change's direction, and not its size. The other quantities are unchecked. No measured shift was compared for Sn. Measured with Ti alone, in other stacks: about +0.25 V for 1 nm of its oxide (Maeng et al., Applied Physics Letters 96, 082905, 2010).", "limits": "There is no silicon channel, gate metal or fixed charge, and the layer was put at the interface by hand. The potentials have no explicit long-range electrostatics. PET-MAD's energies favour large dipoles more than r²SCAN's do, so it probably exaggerates differences between layers. The slab's free faces can set its gap. The melt's height is fixed by an assumed volume for each oxide, which the added thickness mostly repeats.", "note": "This is one small glass. Its step scatters from glass to glass by 0.6 to 1.2 V, depending on the layer, so only the mean of many is a prediction. A state's shares are as the DFT code divides it among the atoms, and another division would give other shares.", "zero_of_the_shifts": "The blank only adds HfO₂ to HfO₂, which should shift nothing, yet its vacuum step lies 0.26 ± 0.05 V from that of the stack with no layer, for an unknown cause. So the zero of these shifts is unsure by about that much, and those from the blank were mostly more negative than the measured ones. This layer's mean shift is negative from the blank and positive from the stack with no layer, so the calculation doesn't show which way it moves a threshold.", "threshold_shift_of_all_cells_V": {"mean": -0.15, "standard_error": 0.065, "cells": 123, "mean_from_the_stack_with_no_layer": 0.126}, "r2SCAN": {"vacuum_step_hafnia_less_silica_eV": 0.064, "slab_gap_eV": 2.761, "highest_filled_state_shares": {"Si": 0.0, "O": 0.94, "Hf": 0.05, "Ti": 0.01, "Sn": 0.0}, "lowest_empty_state_shares": {"Si": 0.01, "O": 0.21, "Hf": 0.02, "Ti": 0.77, "Sn": 0.0}, "threshold_shift_V": -0.461, "largest_force_left_eV_per_angstrom": 0.096, "dopants": {"Sn": {"effective_coordination_number": 4.4, "oxygen_bond_angstrom": 1.983, "share_of_its_oxygens_on_Si": 0.33, "share_of_its_oxygens_on_Hf": 0.33}, "Ti": {"effective_coordination_number": 4.31, "oxygen_bond_angstrom": 1.861, "share_of_its_oxygens_on_Si": 0.35, "share_of_its_oxygens_on_Hf": 0.61}}, "Si_O_Si_bridges": 39, "oxygens_on_one_Si": 18, "O_O_bonds": 0}, "structure_from_the_learned_potentials": {"cell_angstrom": [10.5, 10.5, 30.0], "elements": "Si O O Si Si Si Si O O Si Si O Si O O O O O O Si O O Si O O O O Si O Si O Si O O O O O O Si O O O Si O Si O Si Si O Si O Si Si O O Si O O O O O O O Si O Si O O O O O O O O O O Hf O O O O O O Hf Hf O Hf Hf Hf Hf O Hf O O Hf Hf Hf O O O O O O Hf Hf O O O O O O O Hf O O Hf O O O O O Hf O Hf O O O O O O O Hf O Hf O Hf Hf O O O Hf O Hf Hf O Ti O O Ti O O O Sn O Ti O Ti O O O O Ti O O O Ti O Sn", "tags": "111001111100101010001101100110101000101010111000011100101001101101110101111211211211111112111211211121221121112122111221211122121221121121112211111111111111111111111111", "positions_angstrom": [[1.55, 10.486, 12.726], [3.492, 4.334, 10.63], [1.236, 1.508, 13.045], [3.596, 3.694, 6.622], [5.059, 10.08, 8.442], [7.974, 3.169, 12.395], [2.55, 5.773, 16.358], [6.995, 0.132, 14.272], [4.792, 0.224, 18.431], [10.105, 6.78, 10.716], [6.963, 6.134, 8.21], [6.933, 4.547, 8.5], [9.688, 9.71, 10.932], [4.485, 0.013, 5.232], [8.028, 4.404, 13.429], [4.47, 0.942, 7.746], [9.152, 6.364, 11.944], [0.477, 1.61, 7.889], [4.698, 9.013, 7.294], [1.615, 8.083, 7.081], [3.602, 7.505, 21.138], [10.097, 5.861, 9.374], [4.222, 6.594, 6.575], [1.1, 3.627, 11.722], [7.938, 3.585, 10.813], [10.227, 4.294, 7.232], [6.672, 10.283, 8.609], [4.055, 9.802, 11.444], [4.682, 1.216, 14.553], [5.058, 1.201, 6.229], [9.366, 2.353, 12.531], [3.952, 9.093, 5.831], [10.075, 0.202, 9.732], [4.401, 7.62, 5.294], [2.312, 8.982, 5.872], [0.42, 6.954, 7.009], [3.268, 5.532, 13.039], [8.428, 6.353, 7.507], [4.228, 3.143, 9.612], [5.656, 6.439, 7.318], [9.618, 8.259, 10.255], [4.059, 3.789, 8.17], [1.736, 10.182, 15.604], [3.024, 2.102, 10.002], [7.207, 3.256, 9.424], [4.502, 2.638, 5.778], [7.608, 0.792, 7.71], [0.862, 3.185, 7.706], [8.03, 2.126, 8.581], [6.01, 6.76, 10.962], [0.269, 9.716, 12.135], [2.088, 3.377, 10.502], [9.959, 5.845, 7.748], [2.048, 3.235, 6.606], [6.578, 7.816, 12.101], [10.395, 0.1, 8.143], [6.981, 6.86, 9.666], [1.39, 3.783, 9.133], [3.802, 5.15, 5.974], [4.442, 9.718, 9.874], [2.065, 9.749, 14.068], [8.996, 0.065, 7.281], [1.169, 6.89, 11.152], [5.259, 1.558, 13.092], [0.916, 9.347, 7.882], [0.353, 2.809, 12.931], [5.729, 2.676, 9.87], [3.796, 8.428, 12.22], [6.688, 1.162, 6.394], [6.029, 5.433, 11.951], [2.917, 7.122, 7.49], [4.544, 6.832, 10.289], [6.731, 8.33, 20.575], [1.612, 0.808, 20.66], [5.987, 9.218, 16.314], [6.877, 0.226, 24.768], [7.83, 6.419, 13.468], [1.161, 1.185, 15.537], [8.807, 6.003, 23.128], [9.31, 6.382, 14.951], [8.336, 4.072, 16.02], [10.071, 3.962, 22.387], [2.288, 5.997, 17.984], [9.396, 0.749, 18.357], [2.734, 0.385, 19.034], [6.559, 6.23, 15.25], [4.9, 3.338, 18.743], [8.121, 3.309, 19.642], [0.392, 2.35, 21.413], [5.404, 5.803, 23.638], [1.343, 3.775, 20.148], [5.638, 2.343, 21.893], [6.44, 1.89, 19.953], [3.717, 9.394, 23.596], [6.025, 10.278, 19.969], [10.471, 5.911, 21.777], [7.743, 7.581, 22.422], [9.881, 9.626, 19.736], [5.308, 0.08, 12.226], [7.611, 9.991, 18.71], [6.789, 4.804, 24.612], [5.326, 4.997, 17.41], [0.509, 7.504, 22.892], [5.637, 9.845, 23.578], [5.65, 6.362, 19.944], [9.202, 7.509, 20.942], [7.551, 2.669, 22.678], [6.314, 6.125, 21.867], [1.078, 6.676, 20.103], [4.109, 2.575, 20.529], [2.129, 2.466, 22.513], [3.981, 5.07, 19.86], [2.881, 0.538, 22.34], [6.202, 7.873, 23.748], [9.367, 4.895, 19.947], [8.472, 8.132, 19.012], [8.419, 2.48, 17.988], [6.522, 0.258, 21.96], [4.763, 4.09, 22.614], [0.318, 3.67, 14.294], [3.65, 6.534, 24.14], [3.013, 4.112, 21.438], [1.04, 6.154, 15.786], [1.676, 2.61, 16.768], [8.686, 9.26, 23.039], [10.03, 0.794, 22.483], [8.575, 8.291, 16.773], [9.042, 2.39, 24.717], [6.97, 6.862, 18.42], [1.978, 5.629, 22.105], [4.597, 1.28, 23.164], [0.531, 5.207, 18.819], [4.034, 10.39, 20.784], [8.319, 0.918, 23.598], [4.517, 7.493, 18.612], [10.316, 9.337, 21.75], [8.443, 4.045, 23.813], [8.812, 0.351, 16.402], [2.221, 8.97, 18.971], [0.875, 1.159, 18.137], [2.6, 7.661, 22.896], [1.596, 9.593, 22.644], [5.517, 7.125, 16.795], [4.985, 0.533, 16.402], [6.721, 2.222, 12.778], [9.908, 4.677, 15.496], [2.679, 0.092, 11.587], [2.746, 4.196, 16.077], [4.616, 4.376, 12.779], [0.233, 3.985, 17.156], [10.002, 6.841, 17.998], [3.211, 2.301, 18.031], [3.024, 6.756, 11.538], [6.418, 4.412, 19.776], [2.768, 7.363, 19.431], [5.737, 2.426, 16.947], [7.154, 9.553, 12.835], [5.233, 4.001, 14.36], [3.076, 10.342, 16.547], [9.361, 1.846, 20.21], [4.232, 2.593, 12.383], [7.809, 9.624, 15.663], [8.273, 10.16, 11.59], [3.735, 6.793, 15.958], [0.729, 9.036, 16.18], [10.223, 7.517, 16.292], [8.138, 8.495, 14.024], [6.38, 4.161, 15.92]]}, "structure_after_r2SCAN": {"cell_angstrom": [10.5, 10.5, 30.0], "elements": "Si O O Si Si Si Si O O Si Si O Si O O O O O O Si O O Si O O O O Si O Si O Si O O O O O O Si O O O Si O Si O Si Si O Si O Si Si O O Si O O O O O O O Si O Si O O O O O O O O O O Hf O O O O O O Hf Hf O Hf Hf Hf Hf O Hf O O Hf Hf Hf O O O O O O Hf Hf O O O O O O O Hf O O Hf O O O O O Hf O Hf O O O O O O O Hf O Hf O Hf Hf O O O Hf O Hf Hf O Ti O O Ti O O O Sn O Ti O Ti O O O O Ti O O O Ti O Sn", "tags": "111001111100101010001101100110101000101010111000011100101001101101110101111211211211111112111211211121221121112122111221211122121221121121112211111111111111111111111111", "positions_angstrom": [[1.64, 10.313, 12.717], [3.493, 4.308, 10.619], [1.247, 1.305, 13.073], [3.596, 3.694, 6.622], [5.059, 10.08, 8.442], [8.044, 3.053, 12.365], [3.018, 5.556, 16.309], [6.984, -0.148, 14.487], [5.335, 0.047, 18.302], [10.264, 6.723, 10.68], [6.963, 6.134, 8.21], [6.933, 4.547, 8.5], [9.736, 9.62, 10.939], [4.485, 0.013, 5.232], [8.066, 4.297, 13.383], [4.47, 0.942, 7.746], [9.448, 6.225, 11.967], [0.477, 1.61, 7.889], [4.698, 9.013, 7.294], [1.615, 8.083, 7.081], [4.115, 7.219, 21.082], [10.125, 5.807, 9.356], [4.222, 6.594, 6.575], [1.155, 3.471, 11.717], [7.987, 3.513, 10.804], [10.227, 4.294, 7.232], [6.672, 10.283, 8.609], [4.147, 9.711, 11.453], [4.8, 1.166, 14.538], [5.058, 1.201, 6.229], [9.436, 2.249, 12.524], [3.952, 9.093, 5.831], [10.064, 0.147, 9.74], [4.401, 7.62, 5.294], [2.312, 8.982, 5.872], [0.42, 6.954, 7.009], [3.352, 5.469, 13.067], [8.428, 6.353, 7.507], [4.252, 3.132, 9.607], [5.656, 6.439, 7.318], [9.662, 8.172, 10.258], [4.059, 3.789, 8.17], [2.194, 9.964, 15.567], [3.054, 2.075, 9.974], [7.218, 3.254, 9.42], [4.502, 2.638, 5.778], [7.608, 0.792, 7.71], [0.862, 3.185, 7.706], [8.03, 2.126, 8.581], [6.102, 6.66, 10.988], [0.361, 9.559, 12.096], [2.113, 3.334, 10.472], [9.959, 5.845, 7.748], [2.048, 3.235, 6.606], [6.741, 7.63, 12.195], [10.395, 0.1, 8.143], [7.054, 6.83, 9.68], [1.39, 3.783, 9.133], [3.802, 5.15, 5.974], [4.486, 9.677, 9.873], [2.213, 9.514, 13.995], [8.996, 0.065, 7.281], [1.361, 6.878, 10.942], [5.348, 1.471, 13.068], [0.916, 9.347, 7.882], [0.435, 2.64, 12.918], [5.748, 2.658, 9.848], [3.935, 8.33, 12.228], [6.688, 1.162, 6.394], [6.006, 5.244, 11.806], [2.917, 7.122, 7.49], [4.649, 6.815, 10.282], [7.269, 8.044, 20.496], [2.156, 0.521, 20.595], [6.452, 8.886, 16.418], [7.401, -0.082, 24.705], [8.246, 6.294, 13.568], [1.69, 0.994, 15.508], [9.331, 5.694, 23.064], [9.764, 6.224, 14.924], [8.732, 3.931, 15.976], [10.595, 3.654, 22.323], [2.783, 5.734, 17.943], [9.932, 0.466, 18.301], [3.291, 0.141, 18.967], [6.99, 6.034, 15.236], [5.438, 3.032, 18.664], [8.658, 3.004, 19.589], [0.922, 2.04, 21.36], [5.929, 5.494, 23.574], [1.858, 3.49, 20.084], [6.158, 2.039, 21.838], [6.988, 1.593, 19.898], [4.242, 9.085, 23.532], [6.54, 10.011, 19.872], [10.993, 5.601, 21.741], [8.268, 7.272, 22.358], [10.391, 9.332, 19.681], [5.399, -0.024, 12.244], [8.145, 9.726, 18.638], [7.314, 4.495, 24.548], [5.776, 4.72, 17.37], [1.034, 7.195, 22.828], [6.161, 9.536, 23.514], [6.176, 6.035, 19.882], [9.723, 7.202, 20.89], [8.075, 2.36, 22.615], [6.835, 5.821, 21.795], [1.589, 6.418, 20.065], [4.638, 2.261, 20.461], [2.653, 2.157, 22.449], [4.516, 4.753, 19.808], [3.406, 0.229, 22.277], [6.727, 7.565, 23.684], [9.882, 4.605, 19.905], [8.959, 7.85, 18.991], [8.973, 2.208, 17.922], [7.047, -0.05, 21.897], [5.287, 3.781, 22.551], [0.526, 3.521, 14.261], [4.175, 6.226, 24.076], [3.541, 3.807, 21.37], [1.505, 5.972, 15.753], [2.191, 2.389, 16.741], [9.21, 8.951, 22.976], [10.554, 0.486, 22.42], [9.06, 8.066, 16.75], [9.566, 2.081, 24.654], [7.475, 6.576, 18.358], [2.502, 5.32, 22.042], [5.122, 0.972, 23.101], [1.045, 4.945, 18.804], [4.579, 10.104, 20.692], [8.844, 0.61, 23.535], [5.015, 7.199, 18.605], [10.839, 9.025, 21.7], [8.968, 3.737, 23.749], [9.264, 0.132, 16.287], [2.762, 8.723, 18.905], [1.398, 0.892, 18.084], [3.125, 7.353, 22.832], [2.12, 9.284, 22.58], [5.964, 6.903, 16.802], [5.504, 0.276, 16.203], [6.86, 2.027, 12.785], [10.345, 4.508, 15.587], [2.766, -0.002, 11.583], [3.166, 3.985, 15.977], [4.714, 4.297, 12.818], [0.718, 3.752, 17.144], [10.486, 6.563, 17.947], [3.716, 2.07, 17.97], [3.154, 6.654, 11.536], [6.956, 4.106, 19.679], [3.268, 7.113, 19.39], [6.242, 2.179, 16.787], [7.251, 9.376, 12.927], [5.467, 3.919, 14.34], [3.608, 10.017, 16.391], [9.894, 1.525, 20.137], [4.358, 2.525, 12.343], [8.236, 9.368, 15.707], [8.334, 10.037, 11.67], [4.196, 6.577, 15.916], [1.194, 8.872, 16.267], [10.729, 7.323, 16.288], [8.455, 8.415, 13.985], [6.766, 3.956, 15.802]]}, "run_times": ["melt and quench of 2 cells with the learned potential PET-MAD, 64 runs (168 atoms): 2,200 to 5,316 s each on 4 vCPUs (AMD EPYC, Intel Xeon).", "r²SCAN relaxation, 128 runs (168 atoms): 105 to 1,274 s each on 16 vCPUs (AMD EPYC, Intel Xeon).", "HSE06 single point, 4 runs (168 atoms): 670 to 1,073 s each on 16 vCPUs (AMD EPYC, Intel Xeon)."]}